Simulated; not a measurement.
{"series": "Core levels after adsorption of the metal carbonyls on amorphous SiO₂ with 4.1 OH per nm²", "what_changes": "the metal", "about": "These values are gathered from the members' own records, and the series may have further members that aren't given here. A pair of members is compared in the methods that have both. The methods disagree on it if two put it in opposite orders, each by more than any stated margin, and it's otherwise too close to tell if one is within that margin. Signs are counted likewise. A percentage is null where the mean size is within the margin. Agreement between methods doesn't show that they're right.", "quantities": [{"quantity": "O 1s binding energy from the clean face's vacuum level, in eV", "methods_and_checks": ["Plane-wave PAW DFT in VASP 6.6.1, as the difference of total energies with and without a core hole, corrected on a surface for the hole's periodic images. Each functional takes the same structure, which r²SCAN+rVV10 in our DFT code relaxed, mostly from a learned potential's proposal. Each element's binding energies are tied to one measured line, so the functionals' agreement on their size shows little, and it's their changes between members that test them. The runs have a frozen core, and on our test molecules r²SCAN's 2p shifts of Al, Si, P and S were on average 6 to 7% larger than all-electron PySCF's, by up to 0.6 eV, and some metals' were off by as large a share or more. A small shift whose initial- and final-state parts nearly cancel can be off by a larger one. A member with unlike atoms of an element gives the sort that its note names. Unless the quantity names an element, that atom can be of another element from one member to the next, as the one that binds comes first. Outside metals each face has its own zero, its vacuum level, so a change of binding energy between faces includes that of their potentials, and spectra wouldn't show it as it stands. Members can differ in their site and coverage, and their own records have the known errors."], "members": [{"member": "Mo(CO)6", "note": "", "r²SCAN": 539.19, "HSE06": 539.2, "PBEsol": 539.16}, {"member": "W(CO)6", "note": "1s of O in W(CO)6 (which has no bond to the surface), bonded to C; its sort is unchecked against measurements", "r²SCAN": 539.13, "HSE06": 539.12, "PBEsol": 539.1}], "agreement": {"margin": 0.1, "all methods": {"on_each_member's_sign": {"agree": 2, "disagree": 0}, "on_each_pair's_order": {"agree": 0, "disagree": 0, "too_close_to_tell": 1}}, "HSE06 against r²SCAN": {"on_each_member's_sign": {"agree": 2, "disagree": 0}, "on_each_pair's_order": {"agree": 0, "disagree": 0, "too_close_to_tell": 1}, "mean_difference": 0.0, "mean_absolute_difference_as_percent_of_the_mean_size": 0.0, "mean_absolute_difference_in_changes_between_members_as_percent_of_their_mean_size": null}, "PBEsol against r²SCAN": {"on_each_member's_sign": {"agree": 2, "disagree": 0}, "on_each_pair's_order": {"agree": 0, "disagree": 0, "too_close_to_tell": 1}, "mean_difference": -0.03, "mean_absolute_difference_as_percent_of_the_mean_size": 0.0, "mean_absolute_difference_in_changes_between_members_as_percent_of_their_mean_size": null}}}, {"quantity": "C 1s binding energy from the clean face's vacuum level, in eV", "methods_and_checks": ["Plane-wave PAW DFT in VASP 6.6.1, as the difference of total energies with and without a core hole, corrected on a surface for the hole's periodic images. Each functional takes the same structure, which r²SCAN+rVV10 in our DFT code relaxed, mostly from a learned potential's proposal. Each element's binding energies are tied to one measured line, so the functionals' agreement on their size shows little, and it's their changes between members that test them. The runs have a frozen core, and on our test molecules r²SCAN's 2p shifts of Al, Si, P and S were on average 6 to 7% larger than all-electron PySCF's, by up to 0.6 eV, and some metals' were off by as large a share or more. A small shift whose initial- and final-state parts nearly cancel can be off by a larger one. A member with unlike atoms of an element gives the sort that its note names. Unless the quantity names an element, that atom can be of another element from one member to the next, as the one that binds comes first. Outside metals each face has its own zero, its vacuum level, so a change of binding energy between faces includes that of their potentials, and spectra wouldn't show it as it stands. Members can differ in their site and coverage, and their own records have the known errors."], "members": [{"member": "Mo(CO)6", "note": "", "r²SCAN": 292.79, "HSE06": 293.16, "PBEsol": 292.74}, {"member": "W(CO)6", "note": "1s of C in W(CO)6 (which has no bond to the surface), bonded to O and W; its sort is unchecked against measurements", "r²SCAN": 292.77, "HSE06": 293.13, "PBEsol": 292.72}], "agreement": {"margin": 0.1, "all methods": {"on_each_member's_sign": {"agree": 2, "disagree": 0}, "on_each_pair's_order": {"agree": 0, "disagree": 0, "too_close_to_tell": 1}}, "HSE06 against r²SCAN": {"on_each_member's_sign": {"agree": 2, "disagree": 0}, "on_each_pair's_order": {"agree": 0, "disagree": 0, "too_close_to_tell": 1}, "mean_difference": 0.365, "mean_absolute_difference_as_percent_of_the_mean_size": 0.1, "mean_absolute_difference_in_changes_between_members_as_percent_of_their_mean_size": null}, "PBEsol against r²SCAN": {"on_each_member's_sign": {"agree": 2, "disagree": 0}, "on_each_pair's_order": {"agree": 0, "disagree": 0, "too_close_to_tell": 1}, "mean_difference": -0.05, "mean_absolute_difference_as_percent_of_the_mean_size": 0.0, "mean_absolute_difference_in_changes_between_members_as_percent_of_their_mean_size": null}}}]}